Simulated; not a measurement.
{"series": "Permittivity and gap: a (001) superlattice of rutile TiO₂ and ZrO₂, stress-free", "what_changes": "the number of planes of each", "about": "These values are gathered from the members' own records, and the series may have further members that aren't given here. A pair of members is compared in the methods that have both. The methods disagree on it if two put it in opposite orders, each by more than any stated margin, and it's otherwise too close to tell if one is within that margin. Signs are counted likewise. A percentage is null where the mean size is within the margin. Agreement between methods doesn't show that they're right.", "quantities": [{"quantity": "1000 over the mean static permittivity", "methods_and_checks": [{"for": ["TiO₂ alone"], "about": "DFT in VASP at 0 K, in small ordered cells, from structures that the learned potential PET-MAD proposed. Each functional has its own relaxations. A ferroelectric cell's permittivity is that of one frozen domain. So a dopant or strain that makes it more polar can lower it here, and yet raise it at room temperature, by bringing the Curie point nearer. No such permittivity has a check against measurements. Of the checks against measurements that bear on such cells, r²SCAN+rVV10 passed 1 and missed 2, as the members' records say. Undoped rutile TiO₂ is much too soft here. Its permittivity in r²SCAN+rVV10 is about 270 along a and 440 along c, against a measured 90 and 167 at room temperature, and 115 and 251 at 4 K (Samara and Peercy). So it probably turns polar too readily with strain or dopants. In PBEsol even the stress-free crystal distorts, by its vibration at (½, ½, ¼), which the real one doesn't."}, {"for": ["7 and 1", "5 and 1", "3 and 1", "2 and 1", "1 and 1", "2 and 2", "3 and 3", "1 and 3"], "about": "DFT in VASP at 0 K, in small ordered cells, from structures that the learned potential PET-MAD proposed. Each functional has its own relaxations. A ferroelectric cell's permittivity is that of one frozen domain. So a dopant or strain that makes it more polar can lower it here, and yet raise it at room temperature, by bringing the Curie point nearer. No such permittivity has a check against measurements. Of the checks against measurements that bear on such cells, r²SCAN+rVV10 passed 1 and missed 2, as the members' records say. None was of a superlattice. Undoped rutile TiO₂ is much too soft here. Its permittivity in r²SCAN+rVV10 is about 270 along a and 440 along c, against a measured 90 and 167 at room temperature, and 115 and 251 at 4 K (Samara and Peercy). So it probably turns polar too readily with strain or dopants. In PBEsol even the stress-free crystal distorts, by its vibration at (½, ½, ¼), which the real one doesn't."}], "agreement": {"margin": 0.4, "all methods": {"on_each_pair's_order": {"agree": 27, "disagree": 4, "too_close_to_tell": 5}}}}, {"quantity": "the gap, in eV", "methods_and_checks": [{"for": ["TiO₂ alone"], "about": "DFT in VASP at 0 K, in small ordered cells, from structures that the learned potential PET-MAD proposed. Each functional has its own relaxations, but for the hybrids and any G₀W₀, which are on the r²SCAN+rVV10 structures. Of the checks against measurements that bear on such cells, HSE06 passed 1 and missed none, as the members' records say."}, {"for": ["7 and 1", "5 and 1", "3 and 1", "2 and 1", "1 and 1", "2 and 2", "3 and 3", "1 and 3"], "about": "DFT in VASP at 0 K, in small ordered cells, from structures that the learned potential PET-MAD proposed. Each functional has its own relaxations, but for the hybrids and any G₀W₀, which are on the r²SCAN+rVV10 structures. Of the checks against measurements that bear on such cells, HSE06 passed 1 and missed none, as the members' records say. None was of a superlattice."}], "agreement": {"margin": 0.02, "all methods": {"on_each_pair's_order": {"agree": 35, "disagree": 0, "too_close_to_tell": 1}}}}, {"quantity": "1000 over the static permittivity normal to the layers", "methods_and_checks": ["DFT in VASP at 0 K, in small ordered cells, from structures that the learned potential PET-MAD proposed. Each functional has its own relaxations. A ferroelectric cell's permittivity is that of one frozen domain. So a dopant or strain that makes it more polar can lower it here, and yet raise it at room temperature, by bringing the Curie point nearer. No such permittivity has a check against measurements. Of the checks against measurements that bear on such cells, r²SCAN+rVV10 passed 1 and missed 2, as the members' records say. None was of a superlattice. Undoped rutile TiO₂ is much too soft here. Its permittivity in r²SCAN+rVV10 is about 270 along a and 440 along c, against a measured 90 and 167 at room temperature, and 115 and 251 at 4 K (Samara and Peercy). So it probably turns polar too readily with strain or dopants. In PBEsol even the stress-free crystal distorts, by its vibration at (½, ½, ¼), which the real one doesn't."], "agreement": {"margin": 0.4, "all methods": {"on_each_pair's_order": {"agree": 26, "disagree": 1, "too_close_to_tell": 1}}}}, {"quantity": "the permittivity between fields of ±1 MV/cm normal to the layers", "methods_and_checks": ["DFT in VASP at 0 K, in small ordered cells, from structures that the learned potential PET-MAD proposed. Each functional has its own relaxations. Of the checks against measurements that bear on such cells, r²SCAN+rVV10 passed none and missed 1, as the members' records say. None was of a superlattice."], "agreement": {"margin": 7.1, "all methods": {"on_each_pair's_order": {"agree": 26, "disagree": 0, "too_close_to_tell": 2}}}}]}